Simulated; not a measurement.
{"molecule": "Cu(hfac)(vtms)", "what": "The cross section and rate for the ionisation of (hexafluoroacetylacetonato)(vinyltrimethylsilane)copper by electrons, with its polarisability, in the gas", "formula": "C10H13CuF6O2Si", "ligands": {"hfac": "hexafluoroacetylacetonato", "vtms": "vinyltrimethylsilane"}, "about": "Each species is calculated as one molecule in vacuum, in its lowest form found. Molecules are chosen to fill series, and some have never been made.", "series": ["The ions of Cu(vtms)X, in the gas"], "method": {"structure": "The lowest form found of the neutral, a singlet, from starts that the learned potential OrbMol-v2 proposed. It was relaxed in ωB97X-D3(BJ), in PySCF.", "cross_section": "The binary-encounter-Bethe (BEB) model of Kim and Rudd (Phys. Rev. A 50, 3954), a formula with no fitted constant, on the binding and kinetic energies of Hartree–Fock orbitals from PySCF 2.15.1. Those are in def2-TZVP. The level with the largest share (82%) of the orbital that ωB97X-D3(BJ)'s ion lacks is moved to ωB97M-V's vertical ionisation energy, as is any that lies above that, and the others keep Hartree–Fock's energies, which are often too deep. The rates depend strongly on those levels, so they're rougher than the peak. It's the total over all the ions that a collision gives, but leaves out excitation followed by autoionisation. Orbitals of like energies are listed together. Atoms beyond Ne have that basis uncontracted, and SBKJC core potentials, after Huo and Kim (Chem. Phys. Lett. 319, 576). Ionisation from those cores is left out.", "on_G₀W₀'s_levels": "The same sum, on ωB97X-D3(BJ)'s orbitals in that basis, with their binding energies from PySCF's G₀W₀ (density-fitted, by analytic continuation), and with no level moved. Each estimates a band of the photoelectron spectrum, without spin–orbit coupling, though beyond about 20 eV a real band often breaks up into satellites. Levels that DFT puts deeper than 40 eV only keep DFT's energies, and are marked so. A level's make-up is Löwdin's, in the free atoms' orbitals.", "dipole_and_polarisability": "ωB97M-V without its VV10 term, in PySCF, with all electrons in x2c-TZVPPall and diffuse functions. The polarisability is the electronic part alone, from the dipole in small static fields."}, "checks_against_measurements": ["On 1 measured peak cross section of a transition metal's compound, BEB on Hartree–Fock's levels is off by 0.30 Å² (2.0%), but that is too few to judge. BEB on G₀W₀'s levels is off by 9.7%.", "The rates, and the cross sections away from the peak, aren't checked.", "On 23 measured first photoelectron bands of transition metals' compounds (mostly closed shells), G₀W₀ is off by a mean of 0.25 eV (2.6%) and at most 0.7 eV, which passes the limit of 5% that was set beforehand. Their deeper levels aren't checked.", "On 16 measured polarisabilities (of hydrides, halides, three metallocenes and OsO4), ωB97M-V is off by a mean of 0.31 Å³ (3.6%), which passes the limit of 6% that was set beforehand, as do its trends. It had no case like this one, so this counts as unchecked."], "doubts": ["Some of these results are doubtful; see the notes after them."], "vertical_ionisation_energy_eV": {"ωB97M-V": 8.94, "PBE0-D3(BJ)": 8.67, "r²SCAN-D4": 8.46, "B2GP-PLYP-D3(BJ)": 9.85}, "Hartree–Fock_orbitals_[binding_eV,kinetic_eV,electrons]": [[9.9, 43.3, 2], [11.0, 125.1, 2, "moved to the ionisation energy"], [11.3, 79.9, 2], [12.1, 32.6, 2], [12.3, 45.5, 2], [12.5, 52.9, 2], [13.2, 111.7, 2], [13.8, 179.1, 4], [14.0, 219.1, 4], [14.6, 117.5, 2], [14.7, 29.6, 2], [14.9, 43.9, 2], [15.1, 29.4, 2], [15.3, 58.4, 2], [15.4, 36.2, 2], [15.5, 30.9, 2], [15.8, 59.6, 2], [16.3, 51.7, 6], [16.8, 70.7, 2], [17.5, 40.8, 2], [17.8, 94.5, 4], [18.2, 84.2, 10], [18.6, 29.2, 2], [18.8, 73.9, 2], [19.5, 82.5, 8], [20.5, 62.7, 2], [20.9, 66.7, 2], [22.4, 35.6, 2], [22.5, 74.9, 8], [23.5, 60.3, 2], [24.6, 67.3, 2], [25.4, 32.9, 4], [26.6, 29.0, 2], [26.8, 69.2, 2], [28.0, 65.0, 2], [29.2, 38.9, 2], [29.7, 50.0, 2], [38.4, 70.8, 4], [44.6, 105.1, 8], [47.2, 91.2, 4], [92.6, 137.4, 6], [141.3, 72.1, 2], [306.6, 435.9, 16], [313.4, 436.5, 4], [559.8, 794.4, 4], [716.8, 1013.4, 12]], "BEB_cross_section_Å²": {"10 eV": 0.0802, "12 eV": 0.478, "15 eV": 1.87, "20 eV": 6.51, "30 eV": 16.3, "50 eV": 26.9, "70 eV": 30.8, "100 eV": 32.1, "200 eV": 28.4, "500 eV": 18.3, "1000 eV": 11.6}, "its_peak": {"eV": 100, "Å²": 32.1}, "BEB_rate_coefficient_for_Maxwellian_electrons_m³_per_s": {"kT = 2 eV": {"value": 3.4e-16, "with_the_methods'_highest_and_lowest_ionisation_energies": [3.1e-16, 3.8e-16]}, "kT = 3 eV": {"value": 3.2e-15, "with_the_methods'_highest_and_lowest_ionisation_energies": [3e-15, 3.3e-15]}, "kT = 5 eV": {"value": 2.5e-14, "with_the_methods'_highest_and_lowest_ionisation_energies": [2.4e-14, 2.5e-14]}, "kT = 10 eV": {"value": 1.6e-13, "with_the_methods'_highest_and_lowest_ionisation_energies": [1.6e-13, 1.6e-13]}}, "on_G₀W₀'s_levels": {"G₀W₀_levels_[binding_eV,kinetic_eV,electrons,make-up]": [[9.1, 127.2, 2, "36% O 2p, 31% Cu 3d"], [9.3, 79.9, 2, "45% C 2p, 38% O 2p"], [9.7, 160.4, 2, "52% Cu 3d, 35% C 2p"], [10.3, 172.8, 2, "58% Cu 3d, 24% C 2p"], [10.4, 206.9, 4, "74% Cu 3d"], [10.8, 97.9, 2, "48% C 2p, 28% Cu 3d"], [11.1, 67.2, 2, "55% C 2p"], [11.2, 134.3, 2, "42% Cu 3d, 28% C 2p"], [11.5, 124.1, 2, "38% Cu 3d, 29% C 2p"], [11.7, 55.5, 2, "42% O 2p, 39% C 2p"], [12.5, 84.0, 2, "48% C 2p, 21% Cu 3d"], [13.9, 29.2, 4, "58% C 2p, 37% H 1s"], [13.9, 53.3, 2, "37% O 2p, 34% C 2p"], [14.1, 34.6, 4, "54% C 2p, 30% H 1s"], [14.4, 43.0, 2, "46% C 2p, 24% H 1s"], [14.6, 56.5, 4, "35% C 2p, 30% F 2p"], [15.0, 31.7, 2, "56% C 2p, 24% H 1s"], [15.0, 72.1, 4, "57% F 2p, 20% C 2p"], [15.1, 88.9, 4, "86% F 2p"], [15.7, 68.4, 2, "54% F 2p, 25% C 2p"], [15.8, 86.4, 6, "86% F 2p"], [15.9, 44.5, 2, "49% C 2p"], [16.1, 57.6, 2, "38% F 2p, 34% C 2p"], [16.8, 26.1, 2, "64% C 2p"], [16.8, 76.4, 4, "77% F 2p"], [16.8, 83.5, 4, "92% F 2p"], [16.9, 67.1, 2, "46% O 2p, 25% C 2p"], [18.1, 59.4, 2, "31% O 2p, 23% C 2p"], [18.2, 61.5, 2, "31% C 2p, 29% F 2p"], [19.8, 35.7, 2, "35% C 2s, 29% H 1s"], [20.3, 76.1, 8, "72% F 2p"], [20.8, 59.9, 2, "43% F 2p, 39% C 2p"], [21.8, 70.4, 2, "47% F 2p, 25% C 2p"], [22.3, 33.8, 4, "51% C 2s, 37% H 1s"], [23.2, 29.4, 2, "48% C 2s, 31% H 1s"], [23.6, 71.1, 2, "36% F 2p, 22% C 2s"], [24.4, 65.6, 2, "29% C 2p, 26% C 2s"], [24.9, 39.4, 2, "62% C 2s"], [25.3, 50.6, 2, "48% C 2s, 30% C 2p"], [32.4, 71.7, 4, "56% O 2s"], [38.1, 105.5, 8, "82% F 2s"], [40.8, 89.4, 4, "68% F 2s, 21% C 2s"], [79.7, 137.2, 6, "100% Cu 3p", "DFT's"], [123.5, 72.0, 2, "99% Cu 3s", "DFT's"], [280.5, 435.5, 16, "99% C 1s", "DFT's"], [286.7, 435.9, 4, "100% C 1s", "DFT's"], [523.7, 793.8, 4, "100% O 1s", "DFT's"], [674.9, 1012.8, 12, "100% F 1s", "DFT's"]], "BEB_cross_section_Å²": {"10 eV": 0.118, "12 eV": 0.824, "15 eV": 2.86, "20 eV": 9.3, "30 eV": 21.0, "50 eV": 32.7, "70 eV": 36.9, "100 eV": 38.1, "200 eV": 33.3, "500 eV": 21.3, "1000 eV": 13.4}, "its_peak": {"eV": 96, "Å²": 38.1}, "BEB_rate_coefficient_for_Maxwellian_electrons_m³_per_s": {"kT = 2 eV": 5.2e-16, "kT = 3 eV": 4.6e-15, "kT = 5 eV": 3.4e-14, "kT = 10 eV": 2.1e-13}, "agreement": "Its first level, at 9.15 eV, is 2% above ωB97M-V's vertical ionisation energy without its spin–orbit shift. Its peak is 19% above that on Hartree–Fock's levels, and its rate at kT = 3 eV is 46% above theirs."}, "in_ωB97M-V": {"dipole_moment_D": 3.88, "mean_polarisability_Å³": 27.1}, "atoms_in_ωB97X-D3(BJ)_Å": "Cu 0.000 0.000 0.000; F -3.541 2.275 2.003; C -3.462 2.370 0.666; F -3.806 3.624 0.324; F -4.370 1.537 0.135; C -2.040 1.982 0.192; O -1.737 0.799 0.473; C -1.270 2.952 -0.471; C 0.037 2.702 -0.910; C 0.806 3.839 -1.624; F 1.872 4.203 -0.891; F 1.250 3.414 -2.819; F 0.057 4.935 -1.831; O 0.715 1.651 -0.802; H -1.702 3.934 -0.646; C 0.093 -1.966 0.477; C 1.276 -1.559 -0.116; Si 1.633 -1.670 -1.964; C 2.956 -0.424 -2.377; C 2.211 -3.409 -2.346; C 0.052 -1.303 -2.900; H -0.720 -2.404 -0.115; H -0.002 -2.080 1.563; H 2.113 -1.321 0.555; H 2.619 0.595 -2.133; H 3.204 -0.459 -3.450; H 3.880 -0.627 -1.812; H 1.434 -4.149 -2.097; H 3.116 -3.662 -1.771; H 2.451 -3.514 -3.416; H -0.270 -0.260 -2.752; H 0.214 -1.447 -3.981; H -0.774 -1.966 -2.599", "notes_on_the_results": {"doubts": ["The double hybrid lies 0.92 eV outside the other functionals' range for the vertical ionisation energy. Either side may be wrong, as where one determinant describes a species badly."]}, "run_times": ["ωB97X-D3(BJ) relaxations of a neutral species, with its vibrations, and its single points in four functionals and with spin–orbit coupling, and its ions at that structure, its Hartree–Fock orbitals and its dipole in small fields, in PySCF (33 atoms): 5,103 s on 32 vCPUs (AMD EPYC).", "ωB97X-D3(BJ) single points of a neutral and its cation, with the neutral's Hartree–Fock orbitals and G0W0 levels, in PySCF (33 atoms): 1,390 s on 32 vCPUs (AMD EPYC)."]}